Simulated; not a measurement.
{"formula": "Al2MoO6", "space_group": "P4_2/mnm", "property": "point defect", "of": {"defect": "F on O's site", "site": ["O", "4f", 0.305, 0.305, 0]}, "method": {"name": "r²SCAN supercell at one k-point, searched from several starting structures in PBEsol, corrected for its size, and set against HSE06's band edges", "program": "VASP 6.6.1, with our DFT code for the band edges and the permittivity, and pydefect 0.10.1 for the correction"}, "notes": ["Only the nearest neighbours are listed, so longer bonds may be left out.", "The remaining notes are on the crystal's structure and ground state.", "The gap in r²SCAN is typically 20 to 30% too narrow, by our tests."], "caution": "Some of these results are doubtful; see the notes after them.", "structure": {"cell": {"a": 4.487, "c": 8.572}, "sites": [["Al", "4e", 0, 0, 0.336], ["Mo", "2a", 0, 0, 0], ["O", "4f", 0.305, 0.305, 0], ["O", "8j", 0.3019, 0.3019, 0.3338]], "relaxed_in": "r²SCAN", "starting_structure": "a calculated one from the Alexandria database"}, "values": {"host_band_gap_eV": 2.21, "stable_charges": [1, 0], "further_charges_may_be_stable": true, "transition_levels": [{"charges": "+1/0", "above_valence_band_eV": 1.65, "below_conduction_band_eV": 0.56, "kind": "electron localised at the defect"}], "formation_energy_with_fermi_level_at_valence_band_top_eV": {"+1": -2.03, "0": -0.38}, "formation_energy_with_fermi_level_in_mid_gap_eV": -0.93, "growth_for_these_energies": {"favours_the_defect": "most", "chemical_potentials_from_elements_at_0_K_eV": {"F": -3.43, "O": -2.06}, "in_equilibrium_with": ["the phases into which the crystal would decompose, in its place", "solid Al₂O₃ from the Materials Project", "solid Al₂Mo₃O₁₂ from the Materials Project", "solid AlF₃ from the Materials Project", "solid Mo₄O₁₁ from OQMD"]}, "unpaired_electrons": {"+1": 0, "0": 1}, "capture_of_a_carrier": {"charge_before": 0, "captures": "hole", "zero_phonon_line_eV": 1.65, "relaxation_energy_eV": 0.77, "mean_phonon_energy_meV": 84, "huang_rhys_factor": 9.2, "classical_barrier_to_nonradiative_capture_eV": 0.25, "emission_peak_if_radiative_eV": 0.88, "emission_width_at_300_K_eV": 0.63}}, "ground_state": {"method": "r²SCAN", "program": "our DFT code", "energy_above_hull_meV_per_atom": 60, "magnetic_order": "none"}, "notes_on_the_results": {"notes": ["Its formation energy is below zero at every Fermi level, so either the crystal takes up this defect in bulk, or a competing phase that would limit it isn't listed.", "Charges from +1 to −1 were calculated, in a supercell of 90 atoms whose images lie 9.7 Å apart. There, at one mean-value k-point, away from Γ, VASP relaxed eleven defect structures with PBEsol, and then, with r²SCAN, the best at each charge that the defect held. A relaxation stops, often at its first step in the second functional, once it is predicted to gain under 4 meV more in the first or 8 meV in the second, and that gain is counted. One that runs out of steps may have up to 50 meV left. The size correction (after Kumagai and Oba) uses a static permittivity of 25. Of two sites it is on the one that is lowest at a charge of +1, by 0.03 eV in PBEsol. Its other charges were started only there, and on another site its levels may differ.", "Aligned by the mean electrostatic potential, HSE06's valence-band top lies 0.77 eV below r²SCAN's, and its conduction-band bottom 0.22 eV above r²SCAN's, whose gap is 1.22 eV with the supercell's settings. Unless it is said below, a deep level stays put while those edges move, so its depth changes by that edge's shift.", "At the level (+1/0) the electron is localised on a single Mo (one with 1 F and 5 O neighbours). Its energy is taken from the orbital that it fills, in the distorted cell with that orbital empty, since r²SCAN would spread it out, and moves with the conduction-band bottom from r²SCAN to HSE06. It isn't known whether the defect can turn negative, since no starting structure put a second electron into the first one's distortion.", "At a charge of +1, it has 2 Al at 1.93 Å and 1 Mo at 2.23 Å, where O had 2 Al at 1.87 Å and 1 Mo at 1.94 Å. At a charge of 0 the defect has the localised electron. 75% of its orbital is on one Mo. The Mo's 5 bonds to O, of 1.78 to 1.88 Å, lengthen by between 0.00 and 0.06 Å, and its bond to F, of 2.23 Å, lengthens by 0.03 Å.", "These energies put the crystal 60 meV per atom above its competing phases of other formulas, so it is taken as level with them, which narrows the chemical potentials' range or fixes them.", "At a charge of 0 the defect can capture a hole from the valence-band top, which frees 1.65 eV. The atoms then move, by 1.2 amu^½ Å in mass-weighted distance, and give 0.77 eV to phonons, so the emission peaks at 0.88 eV. Of that relaxation, 0.31 eV is the correction for the cell's size, mostly for the ions' polarisation beyond it. The motion and its forces are only those within the cell. By the forces that set off that motion, the phonons' mean energy is 84 meV, and so the Huang–Rhys factor is 9.2. That makes the band 0.60 eV wide at half its height in the cold, and 0.63 eV at 300 K. The two states' parabolas cross 0.25 eV up, which is the classical barrier to capture without light. Any error in HSE06's gap passes into these energies. Stiff modes rule the phonons' mean energy, so the Huang–Rhys factor is a lower bound. The hole is taken from its band's edge, though by this method it first traps itself in this crystal, by 0.21 eV, which would lower the zero-phonon line by as much. In our tests in GaN, this method's emission peaks were 0.15 to 0.9 eV too low.", "At a charge of −1 the extra electrons spread widely from each of the search's usual starting structures that settled in PBEsol, whose conduction band lies too low. So four distorted starting structures were relaxed again at a k-point where that band lies 0.29 eV higher. None gave a settled structure with those electrons localised in the gap. A DX centre isn't ruled out.", "By this method an electron also traps itself in the perfect crystal, by 0.27 eV, so no more than the rest of its depth binds it to the defect.", "F₂ and O₂ are taken as no richer than at 1000 K and 1 bar, and all else is at 0 K. With the Fermi level less than 2.03 eV above the valence-band top its energy is below zero, so it would form until it had pushed the Fermi level back. No growth is in equilibrium with so unstable a crystal. Its own atoms' chemical potentials are on average 0.06 eV higher than those that are used, and one element's may be many times that, which would shift the formation energies, but not the levels."], "on_the_method": {"known_error": "Twenty donors' levels were 0.15 eV from measured ones on average, but the seven deeper than 0.1 eV were 0.4 off and the worst 1.4; formation energies were 0.5 eV off for Schottky and Frenkel pairs, nearly all in halides, and a like calculation of neutral oxygen vacancies was 0.8 eV off."}}, "run_times": {"this_property": ["Our DFT code, r²SCAN single point (18 atoms, 75 k-points): 9 s on 4 vCPUs (AMD EPYC).", "Our DFT code, HSE06 single point (18 atoms, 108 k-points): 31 s on 16 vCPUs (AMD EPYC).", "Our DFT code, r²SCAN single point with band energies (18 atoms, 128 k-points, bands at 4 k-points): 13 s on 4 vCPUs (Intel Xeon Platinum 8375C).", "Our DFT code, r²SCAN DFPT Γ-point phonons, permittivity and Born charges with their ground state (18 atoms, 128 k-points, further k-points of its own for the field's response): 5 s on one H100 GPU.", "pydefect, finite-size charge corrections, 13 runs: 2 to 4 s each on 4 vCPUs, summing to 29 s.", "Its runs, timed or not, include those on the perfect crystal, and any on an element, but not those behind its hull of competing phases."]}}